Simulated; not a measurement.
{"formula": "LaAgSn2", "space_group": "Cmcm", "property": "electric field gradients and quadrupole couplings", "method": {"name": "r²SCAN", "program": "dft", "known_error": "In our tests on 74 crystals, 83 quadrupole couplings of various elements lay typically 10% from the measured ones, and within 25% four times in five, though small ones can be far off."}, "notes": ["The gradients are for atoms at rest. Vzz is the tensor's principal value of largest size. A coupling is the size of eQVzz/h, for the isotope's tabulated quadrupole moment Q (Stone, IAEA, INDC(NDS)-0833, 2021). A site's number counts its element's sites in the structure's order.", "Spin–orbit coupling is left out, which can move the gradients at and beside Sn. In our tests it moved some heavy elements' by next to nothing, and Bi's in Bi₂Se₃ by over half."], "caution": "Some of these results are doubtful; see the notes after them.", "structure": {"cell": {"a": 4.511, "b": 19.942, "c": 4.784}, "sites": [["La", "4c", 0, 0.1024, 0.25], ["Ag", "4c", 0, 0.7464, 0.25], ["Sn", "4c", 0, 0.3254, 0.25], ["Sn", "4c", 0, 0.4646, 0.25]], "relaxed_in": "r²SCAN", "starting_structure": "a guess, made by putting other elements into another crystal's structure, and relaxing or resizing it with learned potentials"}, "values": {"sites": {"La": {"Vzz_1e21_V_per_m2": 1.29, "asymmetry": 0.79, "Vzz_axis": "along b", "isotope": "139La", "quadrupole_coupling_size_MHz": 6.45, "highest_NQR_line_MHz": 1.29}, "Ag": {"Vzz_1e21_V_per_m2": -3.09, "asymmetry": 0.06}, "Sn1": {"Vzz_1e21_V_per_m2": 15.7, "asymmetry": 0.04}, "Sn2": {"Vzz_1e21_V_per_m2": -11.8, "asymmetry": 0.71}}}, "ground_state": {"method": "r²SCAN", "program": "dft", "energy_above_hull_meV_per_atom": 90, "magnetic_order": "none"}, "notes_on_the_results": {"notes": ["At Ag, Sn1 and Sn2, a coarser mesh of k-points may change the gradient by up to a quarter, or by 0.04 × 10²¹ V/m² where it is small."]}, "run_times": {"this_property": ["r²SCAN single point with electric field gradients, 2 runs (8 atoms): 16 s (1,080 k-points) and 28 s (1,944 k-points) on 16 vCPUs (AMD EPYC)."]}}